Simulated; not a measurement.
{"formula": "MgZrCu2", "space_group": "P6_3/mmc", "property": "plasma frequency and Fermi velocity", "method": {"name": "r²SCAN", "program": "The DFT code and BoltzTraP2 26.3.1", "known_error": "In our tests on 28 metals, its plasma frequencies missed the measured ones by 13% in the median and were mostly too high, most of all in the magnets Fe and FeSn, at 1.7 and 2.6 times the measured."}, "notes": ["BoltzTraP2 interpolated the bands from 135 irreducible k-points. The sums over the Fermi surface are at 300 K, without spin–orbit coupling. The plasma frequency is Drude's, unscreened. All electrons are taken to have one mean free path λ, which isn't calculated. Correlations that make electrons heavier are left out."], "structure": {"cell": {"a": 4.4, "c": 7.808}, "sites": [["Mg", "2a", 0, 0, 0], ["Zr", "2c", "1/3", "2/3", 0.25], ["Cu", "4f", "1/3", "2/3", 0.5908]], "relaxed_in": "r²SCAN", "starting_structure": "a calculated one from the Open Quantum Materials Database"}, "values": {"plasma_frequency_eV": 3.77, "rms_fermi_velocity_1e5_m_per_s": 4.13, "resistivity_times_mean_free_path_1e-16_ohm_m2": 15.5, "lowest_plasma_frequency_eV": 3.61, "highest_plasma_frequency_eV": 4.06, "resistivity_times_mean_free_path_along_best_axis_1e-16_ohm_m2": 13.6, "resistivity_times_mean_free_path_along_worst_axis_1e-16_ohm_m2": 16.6}, "ground_state": {"method": "r²SCAN", "program": "dft", "energy_above_hull_meV_per_atom": 35, "magnetic_order": "none"}, "notes_on_the_results": {"notes": ["The plasma frequency is 3.61 eV in the ab plane and 4.06 along c, with a root mean square of 3.77. On their own k-mesh, these sums have 0.52 states per eV and atom at the Fermi level.", "The resistivity times λ is 16.6 × 10⁻¹⁶ Ω m² in the ab plane and 13.6 along c, with a harmonic mean of 15.5.", "The remaining notes are on the crystal's structure and ground state.", "The crystal lies 35 meV per atom above another structure of this formula, one built by analogy with a form of ZrCu₂Zn, in space group Fm-3m."]}, "run_times": {"this_property": ["r²SCAN single point with band energies, 2 runs (8 atoms, 405 k-points): 12 s (bands at 64 k-points) and 17 s (bands at 135 k-points) on 4 vCPUs (Intel Xeon).", "r²SCAN single point with band energies (8 atoms, 405 k-points, bands at 320 k-points): 11 s on 16 vCPUs (AMD EPYC).", "BoltzTraP2, band interpolation and Boltzmann transport, 2 runs (8 atoms, 6 bands): 5 s (64 irreducible k-points) and 5 s (135 irreducible k-points) on 4 vCPUs (Intel Xeon).", "Together these used 5.5 vCPU-minutes."]}}